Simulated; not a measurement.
{"property": "how strain changes a hop's barrier", "host": "quartz-type GeO2", "formula": "GeO2", "defect": "an interstitial Zr", "symbol": "Zr_i", "method": "Plane-wave PAW DFT, in a supercell of 126 sites with one k-point away from Γ, Gaussian smearing of 0.01 eV and no symmetry, at 0 K and without vibrations, dispersion or spin–orbit coupling. The starts are the lowest form and the highest saddle of the lowest path for long-range travel that a search with elastic bands had found in r²SCAN, without strain and with an older build. r²SCAN relaxed the atoms to 0.005 eV/Å without strain, and to 0.01 at each strain of the series. The saddle, to twice those forces, came from a minimum-mode search that tested its curvature and order once but not its ends, and was mostly followed by relaxations across that mode and our own Newton steps along it. HSE06 and PBEsol each moved the atoms again, without strain. Each method has its own lattice and elastic constants, and its cutoff's middle is 570 eV in r²SCAN, 510 eV in HSE06 and 510 eV in PBEsol. Each relaxed cell was searched for lower electronic states. A strained one starts from the unstrained structure and magnetic order, so another form may come lower under strain. Dipoles come from the stress less the perfect supercell's, averaged over the defect's own symmetry. Charged formation energies have Kumagai and Oba's correction, with r²SCAN's static permittivity and its slope in the strain. Their dipoles take the band edge's own slope, in place of the program's estimated offset. A barrier is a plain difference of energies.", "known_error": "This kind missed its check against measurements. The main methods missed five measured migration volumes, all small, by 93% of their mean size on average. Only one was in a host with a gap, germanium, where r²SCAN has the right sign but over twice the size. No saddle's anisotropy was checked. A migration volume can depend on the supercell's size, mostly in oxides and Ge. In r²SCAN a larger supercell changed 13 of 77 migration volumes by over 10% and 0.5 Å³, with a median of 19% among those. Ten of them were among the 32 in oxides, and two among the five in Ge.", "definitions": "Strain and stress are positive in tension. The conventional cell's a lies along x and its b in the plane of x and y, and tensors are listed as xx, yy, zz, yz, xz and xy. The elastic dipole is minus the formation energy's slope in the strain, with the atoms' chemical potentials fixed. The relaxation volume is that energy's slope in the pressure, where 1 Å³ is 6.24 meV/GPa. It's the crystal's change of volume at a fixed number of sites. An atom's listed neighbours are only its nearest, and may leave out bonds that are over about a tenth longer. A charged defect's values depend on where its electrons go, and have the Fermi level tied to the valence band's top unless they name the conduction band. Where a strain splits either edge, dipoles and slopes take its mean. The barrier is the saddle's energy over the lowest form's, which needn't lie beside it, and leaves out the defect's formation. The migration dipole is the saddle's less the mean over the lowest form's orientations, and a positive migration volume means that pressure raises the barrier. Under biaxial strain the crystal is a film on the named plane with a free face, and under uniaxial stress a bar along the named direction with free sides, both by linear elasticity. Slopes are for the printed orientation under each equivalent plane or direction. The series takes at each sign the one that lowers the energy most, as if the defect could turn, and does so for the form and the saddle separately, so it gives the easiest copy of this hop, which needn't be enough for long-range travel. The barrier's slopes hold only while a strain splits the lowest form's orientations by less than kT.", "notes": ["This charge needn't be the stable one at a given Fermi level.", "Without strain, one such path runs only along one line, or any equivalent one, and the search found none as low that spreads further.", "In r²SCAN the search for lower electronic states lowered the saddle by 0.57 eV, and the values are for that lower state."], "host_crystal": {"space_group": "P3_121", "a_b_c_Å": {"r²SCAN": [4.987, 4.987, 5.675], "HSE06": [5.066, 5.066, 5.698], "PBEsol": [4.989, 4.989, 5.691]}, "volume_per_atom_Å3": {"r²SCAN": 13.58, "HSE06": 14.07, "PBEsol": 13.63}, "bulk_modulus_GPa": {"r²SCAN": 40, "HSE06": 37, "PBEsol": 36}, "elastic_constants_in_r²SCAN_GPa": {"C11": 62, "C12": 24, "C13": 25, "C33": 111, "C44": 34, "C66": 19}, "band_gap_eV": {"r²SCAN": 4.22, "HSE06": 5.51, "PBEsol": 3.38}, "gap_under_pressure_meV_per_GPa": {"r²SCAN": 41.7, "HSE06": 56.0, "PBEsol": 31.1}}, "lowest_form": {"charge": 2, "net_spin_μB": 0, "structure_in_r²SCAN": {"point_group_within_0.1_Å": "1", "in_words": "One Zr lies between the sites, with 3 O at 1.89 to 2.03 Å and 2 O at 2.18 to 2.31 Å. One O has 1 Ge at 1.77 Å and 1 Zr at 2.00 Å, and lies 0.64 Å from a site of O, which in the perfect crystal has 2 neighbours at a mean 1.75 Å. One Ge lies between the sites, with 1 O at 1.83 Å and 1 O at 2.14 Å. A site of Ge, which in the perfect crystal has 4 neighbours at a mean 1.75 Å, is empty, with 3 O at 1.72 to 1.78 Å and 1 O at 1.99 Å from its middle. In all, the count of empty sites is 1, and that of guests and atoms off their own sites 4. The host's other largest moves are O by 0.45 Å, O by 0.38 Å, O by 0.36 Å and O by 0.36 Å.", "nearest_atoms_Å": ["O 1.37 0.11 -0.08", "Zr 0.19 -1.51 0.24", "O -1.16 -0.10 0.73", "Ge -0.14 1.63 -0.17", "Ge -2.85 0.07 1.21", "O -0.43 1.18 -1.92", "O -0.70 -1.97 -1.35", "O -0.93 -2.67 1.71", "O 1.10 -3.61 0.51", "O 1.96 -0.96 2.23", "O 1.94 1.97 1.96"]}, "Bader_charges_and_volumes_in_r²SCAN": "Zr +2.65 e and 11.5 Å³; O -1.28 e and 13.9 Å³; Ge +1.39 e and 15.4 Å³; the perfect host's Ge +2.56 e and 7.6 Å³; the perfect host's O -1.28 e and 16.6 Å³", "elastic_dipole_eV": {"r²SCAN": [2.6, 8.9, 7.0, -3.0, -1.0, 2.1], "HSE06": [2.2, 6.7, 6.0, -2.1, -0.6, 2.4], "PBEsol": [2.5, 7.6, 6.7, -3.0, -1.1, 1.8]}, "relaxation_volume_Å3": {"r²SCAN": 23.9, "HSE06": 20.5, "PBEsol": 23.5}, "relaxation_volume_with_the_Fermi_level_at_the_conduction_band_Å3": {"r²SCAN": 37.3, "HSE06": 38.4, "PBEsol": 33.5}}, "saddle": {"charge": 2, "net_spin_μB": 0, "structure_in_r²SCAN": {"point_group_within_0.1_Å": "1", "in_words": "One Zr lies between the sites, with 3 O at 1.91 to 2.07 Å, 2 O at 2.29 to 2.32 Å and 1 O at 2.52 Å. One O has 1 Ge at 1.78 Å, 1 Ge at 1.99 Å and 1 Zr at 2.07 Å, and lies 0.48 Å from a site of O, which in the perfect crystal has 2 neighbours at a mean 1.75 Å. One Ge lies between the sites, with 1 O at 1.77 Å and 2 O at 1.94 to 1.99 Å. A site of Ge, which in the perfect crystal has 4 neighbours at a mean 1.75 Å, is empty, with 2 O at 1.58 to 1.64 Å and 2 O at 1.88 to 1.99 Å from its middle. A site of Ge, which in the perfect crystal has 4 neighbours at a mean 1.75 Å, is empty, with 4 O at 1.64 to 1.91 Å from its middle. In all, the count of empty sites is 2, and that of guests and atoms off their own sites 4. The host's other largest moves are O by 0.55 Å, O by 0.51 Å, O by 0.50 Å and Ge by 0.40 Å. The largest moments, in μB, are 0.24 on Ge and -0.23 on Ge.", "nearest_atoms_Å": ["O -0.66 -0.54 1.25", "Zr 0.45 -0.10 -0.45", "Ge 0.58 3.11 -0.93", "Ge -1.02 -2.49 1.09", "O -0.65 -2.12 -0.78", "O 0.55 -2.88 1.79", "O 1.79 1.73 -0.73", "O 0.11 3.15 -2.63", "O -0.58 2.14 0.07", "Ge -1.54 0.15 2.63", "O -0.28 0.30 -2.16", "O 2.00 -1.24 -0.35"]}, "Bader_charges_and_volumes_in_r²SCAN": "Zr +2.68 e and 11.5 Å³; O -1.31 e and 14.1 Å³; Ge +1.85 e and 12.8 Å³", "elastic_dipole_eV": {"r²SCAN": [7.0, 2.0, 12.1, -1.6, -0.3, -1.8], "HSE06": [6.8, 2.4, 10.6, -1.4, -0.5, -0.7], "PBEsol": [5.8, 0.6, 11.9, -1.5, 0.2, -1.3]}, "relaxation_volume_Å3": {"r²SCAN": 23.2, "HSE06": 24.7, "PBEsol": 20.7}, "relaxation_volume_with_the_Fermi_level_at_the_conduction_band_Å3": {"r²SCAN": 36.6, "HSE06": 42.7, "PBEsol": 30.7}}, "hop": {"largest_moves_between_its_ends": "Ge by (-0.3, -1.5, -0.7) Å, Ge by (-1.3, -0.7, 0.7) Å and Zr by (0.0, -1.2, -0.1) Å", "barrier_eV": {"r²SCAN": 2.16, "HSE06": 2.51, "PBEsol": 1.88}, "migration_dipole_eV": {"r²SCAN": [1.3, -3.7, 5.2, -1.6, -0.3, -1.8], "HSE06": [2.3, -2.1, 4.6, -1.4, -0.5, -0.7], "PBEsol": [0.8, -4.4, 5.2, -1.5, 0.2, -1.3]}, "migration_volume_Å3": {"r²SCAN": -0.6, "HSE06": 4.3, "PBEsol": -2.6}, "slopes_of_the_barrier": {"meV_per_%_of_biaxial_strain": {"(0 0 1)": {"r²SCAN": 49, "HSE06": 18, "PBEsol": 59}}, "meV_per_%_of_strain_under_uniaxial_stress": {"[1 0 0]": {"r²SCAN": -16, "HSE06": -19, "PBEsol": -15}, "[1 1 0]": {"r²SCAN": 53, "HSE06": 28, "PBEsol": 52}, "[0 1 0]": {"r²SCAN": 12, "HSE06": 12, "PBEsol": 21}}}, "classical_rates_with_an_assumed_prefactor_of_1e13_per_s": {"at_400_°C": {"log10_of_hops_per_s": {"r²SCAN": -3.2, "HSE06": -5.8, "PBEsol": -1.1}, "factor_at_1_GPa_of_pressure": {"r²SCAN": 1.1, "HSE06": 0.63, "PBEsol": 1.3}, "range_of_the_methods_in_decades": 4.7}}}, "agreement_of_the_methods": "Each of the defect's volumes and slopes has 3 methods. Of the 9 that aren't close to zero, they differ on the sign of 1 (the migration volume), and their range is a median 28% of the largest size.", "series_in_r²SCAN": {"hydrostatic_pressure": {"volume_change_%": [-1.5, 0.0, 1.5], "pressure_GPa": [0.62, 0.0, -0.58], "lowest_form": {"mean_distance_from_Zr_to_its_3_nearest_O_Å": [1.972, 1.972, 1.973]}, "saddle": {"mean_distance_from_Zr_to_its_3_nearest_O_Å": [1.967, 1.969, 1.97]}, "barrier_eV": [2.154, 2.16, 2.158]}, "biaxial_strain_on_(0 0 1)": {"strain_%": [-2.0, -1.0, 0.0, 1.0, 2.0], "stress_GPa": [-1.6, -0.77, 0.0, 0.72, 1.4], "volume_change_per_unit_strain": 1.54, "lowest_form": {"mean_distance_from_Zr_to_its_3_nearest_O_Å": [1.968, 1.97, 1.972, 1.975, 1.978]}, "saddle": {"mean_distance_from_Zr_to_its_3_nearest_O_Å": [1.968, 1.968, 1.969, 1.969, 1.97]}, "barrier_eV": [2.033, 2.103, 2.16, 2.198, 2.218]}, "uniaxial_stress_along_[1 0 0]_unless_another_is_named": {"strain_%": [-1.0, 0.0, 1.0], "stress_GPa": [-0.51, 0.0, 0.51], "volume_change_per_unit_strain": 0.52, "lowest_form": {"direction": ["[1 0 0]", null, "[1 1 0]"], "mean_distance_from_Zr_to_its_3_nearest_O_Å": [1.973, 1.972, 1.975]}, "saddle": {"direction": ["[1 1 0]", null, "[1 0 0]"], "mean_distance_from_Zr_to_its_3_nearest_O_Å": [1.968, 1.969, 1.968]}, "barrier_eV": [2.142, 2.16, 2.189]}}, "run_times": ["r²SCAN relaxation and search for lower states of the perfect supercell, in the DFT code (126 atoms): 163 s on 8 vCPUs (AMD EPYC).", "r²SCAN relaxation and search for lower states, in the DFT code (127 atoms): 231 s on 8 vCPUs (AMD EPYC 9755).", "r²SCAN relaxations and searches for lower states under strain of the perfect supercell, in the DFT code, 4 runs (126 atoms): 293 to 510 s each on 8 vCPUs (AMD EPYC).", "r²SCAN relaxations and searches for lower states under strain, in the DFT code (127 atoms): 1,857 s on 8 vCPUs (AMD EPYC 9755).", "r²SCAN saddle search and search for lower states, in the DFT code (127 atoms): 4,465 s on 8 vCPUs (AMD EPYC 9755).", "r²SCAN saddle searches and searches for lower states under strain, in the DFT code (127 atoms): 12,156 s on 8 vCPUs (AMD EPYC).", "HSE06 relaxation and search for lower states of the perfect supercell, in the DFT code (126 atoms): 28 s on one H200.", "HSE06 relaxation and search for lower states, in the DFT code (127 atoms): 32 s on one H100.", "HSE06 saddle search and search for lower states, in the DFT code (127 atoms): 185 s on one H100.", "PBEsol relaxation and search for lower states of the perfect supercell, in the DFT code (126 atoms): 83 s on 8 vCPUs (AMD EPYC).", "PBEsol relaxation and search for lower states, in the DFT code (127 atoms): 174 s on 8 vCPUs (AMD EPYC 9755).", "PBEsol saddle search and search for lower states, in the DFT code (127 atoms): 2,139 s on 8 vCPUs (AMD EPYC 9755)."]}